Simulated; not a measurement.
{"formula": "BaYZn3GaO7", "space_group": "P6_3mc", "property": "band gap", "method": {"name": "HSE06, without phonons or spin–orbit coupling, but for the values that name the coupling", "program": "dft"}, "values": {"band_gap_eV": 4.02, "gap_type": "direct", "valence_top_at": "Γ", "conduction_bottom_at": "Γ", "least_direct_gap_eV": 4.02, "band_gap_with_spin_orbit_eV": 4.01}, "structure": {"cell": {"a": 6.336, "c": 10.304}, "sites": [["Ba", "2b", "1/3", "2/3", 0], ["Y", "2b", "1/3", "2/3", 0.3488], ["Zn", "6c", 0.1708, 0.8292, 0.6643], ["Ga", "2a", 0, 0, 0.4137], ["O", "2a", 0, 0, 0.2326], ["O", "6c", 0.1588, 0.8412, 0.4719], ["O", "6c", 0.4929, 0.5071, 0.2144]], "relaxed_in": "r²SCAN", "starting_structure": "a calculated one from the Materials Project"}, "ground_state": {"method": "r²SCAN", "program": "dft", "energy_above_hull_meV_per_atom": 0, "band_gap_eV": 2.86, "magnetic_order": "none"}, "notes_on_the_results": {"notes": ["The gap with spin–orbit coupling is HSE06's, less the 0.01 eV that the coupling takes from the gap in r²SCAN on this structure."], "on_the_method": {"known_error": "In our tests on crystals other than halides to which it gave 4 to 6 eV, HSE06 missed 14 measured band gaps by 0.4 eV on average, nearly always too narrow, and 28 edges of absorption by as much, either way."}}, "run_times": {"this_property": ["HSE06 single point (26 atoms, 48 k-points): 39 s on 16 vCPUs (AMD EPYC).", "r²SCAN+SOC single point with band energies (26 atoms, 48 k-points, with a search for the band edges over many further k-points): 84 s on 16 vCPUs (AMD EPYC).", "Together these used 33 vCPU-minutes.", "Of these, the runs added for a study of the band edges with spin–orbit coupling (methods run: r²SCAN+SOC) used 22 vCPU-minutes.", "A calculation may also rest on runs that weren't added for it."]}}